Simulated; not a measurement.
{"formula": "BiScO3", "space_group": "R3c", "property": "phonon spectrum", "method": {"name": "harmonic phonons by finite displacements in r²SCAN", "program": "The DFT code for the forces and phonopy 4.13 for the interpolation, with our own scripts for the force constants and sums", "known_error": "In our tests of r²SCAN on insulators without moments, the highest optical frequency at Γ, without any longitudinal shift, was typically 1.3% from the measured one (91 crystals) and the entropy at 298 K 1.2% (62), with nine in ten within about 6 and 4%, but one soft polar mode was 30% too low."}, "notes": ["The force constants are from frozen waves at 4 distinct wavevectors, on a superlattice that is at least 11 Å across.", "The LO–TO splitting is from Born charges and ε∞ found by perturbation theory with r²SCAN.", "The sums over the modes are given whether or not the crystal survives to each temperature, and leave out anharmonicity and thermal expansion.", "An instability between the calculated wavevectors could be missed, as could a weak one to a uniform strain.", "The Debye temperature is that of a Debye spectrum with the same mean frequency, and can lie far from the usual one, which rests on the sound waves.", "The dispersion's lines are in the reciprocal axes of the conventional cell, and run from Γ up to the wave that doubles the primitive cell. A point with * is interpolated, which is least sure for the lowest branches, and can make a real mode imaginary. At ζ = 0 the longitudinal modes have their shift for that direction.", "Wavevectors q are in the reciprocal axes of the conventional cell.", "The vibrations are calculated without spin–orbit coupling, which can shift them with such heavy atoms.", "The remaining notes are on the crystal's structure and ground state.", "With spin–orbit coupling a gap in r²SCAN is usually too narrow, so it needn't be nearer the real one than the gap without."], "values": {"has_imaginary_modes": false, "highest_frequency_cm-1": 668, "optical_frequencies_at_gamma_cm-1": [76, 76, 115, 145, 145, 158, 242, 255, 255, 257, 280, 280, 315, 315, 327, 337, 346, 346, 368, 368, 470, 470, 477, 485, 485, 522, 668], "frequencies_at_zone_boundary_cm-1": {"q = (1/2, 0, 1/2)": [54, 54, 76, 76, 86, 86, 170, 170, 200, 200, 262, 262, 275, 275, 300, 300, 313, 313, 337, 337, 382, 382, 435, 435, 481, 481, 520, 520, 643, 643], "q = (0, 1/2, 1)": [56, 57, 72, 74, 93, 113, 149, 157, 179, 208, 222, 256, 258, 268, 270, 298, 319, 323, 348, 362, 386, 390, 456, 465, 473, 489, 498, 530, 608, 642], "q = (0, 0, 3/2)": [61, 61, 61, 61, 95, 95, 212, 212, 212, 212, 237, 237, 266, 266, 287, 287, 287, 287, 373, 373, 373, 373, 474, 474, 474, 474, 506, 506, 638, 638]}, "dispersion_cm-1": {"(ζ, 0, 0)": {"ζ = 0": [0, 0, 0, 76, 83, 115, 145, 158, 187, 242, 255, 256, 257, 280, 306, 315, 327, 337, 345, 346, 358, 368, 423, 470, 477, 481, 485, 522, 631, 668], "ζ = 3/4*": [44, 66, 72, 75, 91, 95, 169, 192, 208, 224, 238, 240, 257, 276, 283, 298, 304, 320, 339, 364, 375, 378, 453, 459, 480, 482, 516, 517, 621, 647], "ζ = 3/2": [56, 57, 72, 74, 93, 113, 149, 157, 179, 208, 222, 256, 258, 268, 270, 298, 319, 323, 348, 362, 386, 390, 456, 465, 473, 489, 498, 530, 608, 642]}, "(ζ, ζ, 0)": {"ζ = 0": [0, 0, 0, 76, 83, 115, 145, 158, 187, 242, 255, 256, 257, 280, 306, 315, 327, 337, 345, 346, 358, 368, 423, 470, 477, 481, 485, 522, 631, 668], "ζ = 1/3*": [61, 67, 70, 81, 86, 87, 167, 190, 197, 205, 223, 234, 274, 281, 288, 296, 319, 332, 339, 358, 378, 383, 428, 433, 482, 487, 521, 526, 631, 637], "ζ = 1/2": [56, 57, 72, 74, 93, 113, 149, 157, 179, 208, 222, 256, 258, 268, 270, 298, 319, 323, 348, 362, 386, 390, 456, 465, 473, 489, 498, 530, 608, 642]}, "(0, 0, ζ)": {"ζ = 0": [0, 0, 0, 76, 76, 115, 145, 145, 200, 247, 255, 255, 257, 280, 280, 315, 315, 337, 346, 346, 368, 368, 470, 470, 477, 485, 485, 494, 603, 668], "ζ = 3/4*": [35, 35, 74, 74, 74, 108, 165, 165, 213, 242, 244, 244, 248, 286, 286, 302, 302, 315, 351, 351, 378, 378, 470, 470, 482, 482, 489, 504, 611, 662], "ζ = 3/2": [61, 61, 61, 61, 95, 95, 212, 212, 212, 212, 237, 237, 266, 266, 287, 287, 287, 287, 373, 373, 373, 373, 474, 474, 474, 474, 506, 506, 638, 638]}}, "density_of_states": {"bin_width_cm-1": 40, "percent_of_modes": [1, 13, 7, 2, 7, 8, 9, 11, 9, 7, 2, 6, 8, 3, 0, 4, 2]}, "mean_frequency_cm-1": 302, "mean_frequency_by_element_cm-1": {"Bi": 97, "Sc": 287, "O": 375}, "debye_temperature_of_the_mean_frequency_K": 579, "widest_gap_cm-1": 71, "branch_groups": [{"branches": 6, "range_cm-1": [0, 115], "kinetic_energy_percent": {"Bi": 88}}, {"branches": 16, "range_cm-1": [144, 391], "kinetic_energy_percent": {"O": 64, "Sc": 31}}, {"branches": 6, "range_cm-1": [423, 532], "kinetic_energy_percent": {"O": 91}}, {"branches": 2, "range_cm-1": [603, 668], "kinetic_energy_percent": {"O": 92}}], "zero_point_energy_meV_per_atom": 56.1, "vibrational_free_energy_meV_per_atom": {"50 K": 56, "100 K": 53, "200 K": 42, "298 K": 22, "600 K": -78, "1000 K": -267}, "vibrational_entropy_J_per_K_mol_atoms": {"50 K": 2.4, "100 K": 6.8, "200 K": 15.8, "298 K": 23.3, "600 K": 38.9, "1000 K": 51.2}, "isochoric_heat_capacity_J_per_K_mol_atoms": {"50 K": 4.1, "100 K": 9.2, "200 K": 16.8, "298 K": 20.4, "600 K": 23.6, "1000 K": 24.4}, "isochoric_specific_heat_at_298_K_J_per_g_K": 0.338, "mean_on_site_force_constant_N_per_m": {"Bi": 182, "Sc": 250, "O": 152}, "rms_displacement_along_one_axis_at_298_K_Å": {"Bi": 0.086, "Sc": 0.074, "O": 0.092}, "rms_displacement_along_one_axis_at_0_K_Å": {"Bi": 0.033, "Sc": 0.04, "O": 0.059}, "rms_displacement_by_axis_at_298_K_Å": {"Bi": {"c": 0.079, "perpendicular to c": 0.089}, "Sc": {"c": 0.076, "perpendicular to c": 0.072}, "O": {"c": 0.091, "perpendicular to c": 0.093}}}, "structure": {"cell": {"a": 5.756, "c": 14.423}, "sites": [["Bi", "6a", 0, 0, 0], ["Sc", "6a", 0, 0, 0.2148], ["O", "18b", 0.1013, 0.359, 0.2772]], "relaxed_in": "r²SCAN", "starting_structure": "a calculated one from the Materials Project"}, "ground_state": {"method": "r²SCAN", "program": "dft", "energy_above_hull_meV_per_atom": 27, "magnetic_order": "none"}, "notes_on_the_results": {"notes": ["The optical frequencies at Γ are without the shift of the longitudinal modes, which takes none above the highest.", "The zone's boundary is listed only where a wave doubles the cell. The softest mode there has 79% of its kinetic energy on Bi and 14% on O.", "The remaining notes are on the crystal's structure and ground state.", "Without spin–orbit coupling, a wide gap in r²SCAN of an oxide of Bi is typically within about 10% of the measured edge of absorption."]}, "run_times": {"this_property": ["r²SCAN single point, 46 runs: from 10 s (10 atoms, 4×4×4 k-mesh) to 28 s (20 atoms, 32 k-points) on 4 vCPUs (AMD EPYC), summing to 16 min.", "r²SCAN DFPT permittivity and Born charges with their ground state (10 atoms, 4×4×4 k-mesh, further k-points of its own for the field's response): 18 s on 4 vCPUs (AMD EPYC).", "phonopy, phonon spectrum and thermal properties from given force constants (10 atoms): 3 s on 4 vCPUs (AMD EPYC).", "phonopy, phonon density of states from given force constants (10 atoms): 2 s on 4 vCPUs (AMD EPYC).", "phonopy, phonon dispersion from given force constants (10 atoms): 2 s on 4 vCPUs (AMD EPYC).", "Together these used 65 vCPU-minutes."]}}